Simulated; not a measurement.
{"formula": "Li2PuO4", "space_group": "Pnma", "property": "magnetic ordering temperature, exchange couplings and magnons", "method": {"name": "r²SCAN+U (U = 1 eV on Pu) fit to collinear orders' energies, with a classical Monte Carlo", "program": "The DFT code and UppASD 6.0.2", "known_error": "Our tests had too few crystals with such spins to give its error."}, "notes": ["These values belong to the calculated collinear order, which may well not be the real one, and another order would have others.", "The couplings are from the energies of collinear orders, with the relaxed crystal held. 21 runs were made, in cells of up to 56 atoms. The k-meshes have 16 to 36 points. The order's distortion, which is averaged out of the structure, is left out of these runs too. It lowers the calculated order, so the model can understate that order's stability and its ordering temperature.", "The Curie–Weiss temperature is much rougher than an ordering temperature, and can have the wrong sign where couplings compete.", "With the same couplings, quantum spins S would have mean-field and Curie–Weiss temperatures (S + 1)/S times as large as these classical ones.", "With a U the couplings and magnons may still be too strong. Classical spins order too low, which can hide that in the temperature.", "The remaining notes are on the crystal's structure and ground state.", "r²SCAN+U can choose the wrong magnetic order, or give one to a crystal that really has none."], "caution": "Some of these results are doubtful; see the notes after them.", "structure": {"cell": {"a": 10.319, "b": 6.031, "c": 5.118}, "sites": [["Li", "4a", 0, 0, 0], ["Li", "4c", 0.0781, 0.25, 0.4529], ["Pu", "4c", 0.2606, 0.25, 0.0059], ["O", "4c", 0.1039, 0.25, 0.8182], ["O", "4c", 0.4093, 0.25, 0.2118], ["O", "8d", 0.1614, 0.0125, 0.2577]], "relaxed_in": "r²SCAN+U (U = 1 eV on Pu)", "starting_structure": "a guess, made by putting other elements into another crystal's structure, and relaxing or resizing it with learned potentials"}, "values": {"curie_temperature_K": null}, "ground_state": {"method": "r²SCAN+U", "program": "dft", "energy_above_hull_meV_per_atom": 14, "magnetic_order": "ferromagnetic", "kind_of_order_is_decided_in_this_method": false}, "notes_on_the_results": {"notes": ["Because of the f moments of Pu, none of the figures below is given as a value.", "They are fitted to E = −Σ J e·e over pairs of unit vectors, so a positive J favours parallel spins. There are 10 couplings, out to 8.0 Å, which take in those of longer bonds. Of the couplings, 3 are too small to tell from none, and taken as none. The fit has no separate term for one bond within that reach, at 7.77 Å, so its coupling is either missing or taken in by others. The fit misses the energies by 0.05 meV per spin, where those energies span 28 meV per spin. The spins are Pu 2.0 μB, by the orders' net moments. Spin–orbit coupling is left out, and the functional describes the f moments of Pu badly, so what follows may be far from the truth.", "The chief couplings in meV, each with the first atom's number of such neighbours: Pu–Pu +7.10 (4 at 3.96 Å), +0.28 (2 at 5.12 Å), −0.06 (2 at 5.73 Å), +0.11 (2 at 5.79 Å), +0.54 (2 at 6.03 Å), −0.07 (2 at 6.17 Å), +0.47 (4 at 7.91 Å).", "All of one atom's couplings add up to: Pu +31.9 meV.", "Cooled in UppASD, the model ends in another collinear order, 0.04 meV per spin below this order. That gain is 0.2% of the cooled state's energy. In that state the Pu–Pu pairs at 5.79 Å that are parallel in this order have a mean cosine of −1.00, and the Pu–Pu pairs at 6.17 Å that are parallel in this order have a mean cosine of −1.00. The gain is under twice what the fit misses its own energies by, so it doesn't show which state is really lower.", "In a classical Monte Carlo (UppASD) the cooled state orders at 60 K, against 124 K in mean field. That state isn't the collinear order that was calculated. In one direction its order has next to no stiffness, since its layers or chains are hardly coupled or since couplings cancel, and a lone layer or chain of such spins never quite orders. So the Monte Carlo's figure is only an estimate: the temperature at which the order spreads across the finite sample that was simulated, or across one of its layers. Whether and where the real crystal orders would depend on its anisotropy and on quantum fluctuations, which are left out. The Curie–Weiss temperature is +123 K for these classical spins.", "The remaining notes are on the crystal's structure and ground state.", "The ground state's moments on plutonium are the spins alone, without the orbital moments that spin–orbit coupling brings. The real moments on plutonium, and their order, may be quite different, or they may vanish.", "The magnetic order is undecided, since the lowest states are too close to rank with confidence.", "An order of the f orbitals shifts atoms by up to 0.06 Å, which is averaged out in the structure that is given."]}, "run_times": {"this_property": ["r²SCAN+U single point, 3 runs (28 atoms, 36 k-points, spin-polarised): 2.8 to 15 min each on 4 vCPUs (Intel Xeon), summing to 22 min.", "r²SCAN+U single point, 18 runs (spin-polarised): from 61 s to 7.8 min (both of those: 56 atoms, 16 k-points) on 16 vCPUs, summing to 54 min.", "UppASD, classical Heisenberg Monte Carlo temperature scan with the model's ground state (4 spins and 36 couplings per cell, supercells of some thousands of spins): 46 s on 16 vCPUs (AMD EPYC).", "Together these used 16 vCPU-hours."]}}